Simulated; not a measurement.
{"formula": "Sr2HfO4", "space_group": "P4_2/ncm", "property": "spin–orbit splittings at the band edges", "method": {"name": "r²SCAN with spin–orbit coupling", "program": "dft", "known_error": "In our tests on 11 semiconductors with no atom heavier than tellurium, r²SCAN's split-off energies were typically 5% under the measured ones (in Carrier and Wei, arXiv:cond-mat/0403409), while its gaps are usually too narrow, and its spin splittings have had only one test against measurement (Sakano et al., arXiv:1205.3005)."}, "notes": ["The bands, and so the gap, were made self-consistent with spin–orbit coupling, with no atom moved.", "The crystal has an inversion, which with time reversal keeps every level twofold, so no band's spins are split.", "Coordinates of k are in the reciprocal axes of the conventional cell.", "The remaining notes are on the crystal's structure and ground state.", "The gap in r²SCAN is typically 20 to 30% too narrow, by our tests."], "values": {"r²SCAN_gap_without_the_coupling_eV": 4.38, "r²SCAN_gap_with_the_coupling_eV": 4.37, "valence_top_at": "near k = (0.29, 0.29, 0.5)", "conduction_bottom_at": "Γ", "valence_spin_splitting_meV": 0, "valence_spin_splitting_coefficient_α_eV_Å": 0, "conduction_spin_splitting_meV": 0, "conduction_spin_splitting_coefficient_α_eV_Å": 0}, "structure": {"origin_choice": 2, "cell": {"a": 5.821, "c": 12.575}, "sites": [["Sr", "8i", 0.0139, 0.0139, 0.1483], ["Hf", "4c", 0, 0, 0.5], ["O", "4a", 0.75, 0.25, 0], ["O", "4e", 0.25, 0.25, 0.4736], ["O", "8i", 0.0444, 0.0444, 0.6636]], "relaxed_in": "r²SCAN", "starting_structure": "a calculated one from the Materials Project"}, "ground_state": {"method": "r²SCAN", "program": "dft", "energy_above_hull_meV_per_atom": 11, "magnetic_order": "none"}, "notes_on_the_results": {"notes": ["Without the coupling, neither edge is a threefold level that lies clear of the other bands, so no split-off energy is given."]}, "run_times": {"this_property": ["r²SCAN+SOC single point with band energies (28 atoms, 32 k-points, with a search for the band edges over many further k-points): 24 s on 16 vCPUs (Intel Xeon)."]}}